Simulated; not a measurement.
{"formula": "SrIrZn2Ga", "space_group": "P4/mmm", "property": "orbital make-up of the electronic states", "method": {"name": "r²SCAN, with Löwdin's projections of the states", "program": "our DFT code", "known_error": "In our tests on 61 crystals, our DFT code and VASP agreed within 0.05 eV on a centre and 1 point on a share nine times in ten, but another choice of orbitals often changes a share by 10 to 60% of itself, and typically moves a centre by 0.1 eV, or by 0.3 for an early metal's d and 0.7 for a metal's p."}, "notes": ["Our DFT code projects the states on free atoms' orbitals, made orthogonal by Löwdin's method, and our own script averages over energy, so counts and shares are approximate.", "A shell's centre is the mean energy of the middle 80% of its filled states, over all its element's atoms, and its marks are the means around their 10% and 90% points. Its count includes its share of the bonds, so a formally empty shell has one too.", "In our tests against measurement (in arXiv:1505.05245 and arXiv:2007.11150), r²SCAN put the d states of Zn and Cd 1.6 to 3.2 eV too high.", "Energies are from the Fermi level, and states are counted down to −12 eV, or −17 for Zn 3d, Ga 4s and Ga 4p. A shell may have gaps between its marks, so its centre is a mean and needn't be a level. Weight in a distant band can pull a mark far out, and the centre too.", "Densities of states are of both spins, and are converged to about 5%, except beside narrow peaks and in dips. Those at the Fermi level are averaged over about 0.1 eV, so beside a steep edge they take in its tail.", "The rest of the states lies in shells that aren't named, such as most elements' outer s, or in no orbital, as between the atoms. Most metals' empty p shells aren't projected on, so their neighbours' counts and shares take in part of that weight.", "The empty d shell of Sr is projected on for the shares, and not for the counts.", "The d shell of Sr is wide enough to take in part of the neighbours' states, so its weight at the Fermi level can be too high.", "These states are calculated without spin–orbit coupling, which would split Ir 5d."], "values": {"filled_shells": {"Ir 5d": {"electrons_per_atom": 8.4, "centre_eV": -3.38, "lower_mark_eV": -5.6, "upper_mark_eV": -2.2}, "Zn 3d": {"electrons_per_atom": 10.0, "centre_eV": -7.5, "lower_mark_eV": -7.8, "upper_mark_eV": -7.2}, "Ga 4s": {"electrons_per_atom": 1.5, "centre_eV": -6.82, "lower_mark_eV": -8.7, "upper_mark_eV": -3.6}, "Ga 4p": {"electrons_per_atom": 2.8, "centre_eV": -3.05, "lower_mark_eV": -6.0, "upper_mark_eV": -0.9}}, "states_at_the_fermi_level_per_eV_per_atom": 0.36, "mean_states_per_eV_per_atom_in_ranges_from_the_fermi_level": {"−1.5 to 0 eV": 0.25, "−0.3 to 0 eV": 0.18, "0 to 0.3 eV": 0.57, "0 to 1.5 eV": 0.47}, "shares_at_the_fermi_level_percent": {"Sr 4d": 46, "Ir 5d": 21, "Ga 4p": 16, "Zn 3d": 1, "Ga 4s": 1, "the rest": 16}, "states_at_the_fermi_level_per_eV_per_atom_of_its_element": {"Sr 4d": 0.83, "Ir 5d": 0.38, "Zn 3d": 0.006, "Ga 4s": 0.009, "Ga 4p": 0.29}}, "structure": {"cell": {"a": 4.843, "c": 4.729}, "sites": [["Sr", "1a", 0, 0, 0], ["Ir", "1d", 0.5, 0.5, 0.5], ["Zn", "2e", 0, 0.5, 0.5], ["Ga", "1c", 0.5, 0.5, 0]], "relaxed_in": "r²SCAN", "starting_structure": "a calculated one from the Alexandria database"}, "ground_state": {"method": "r²SCAN", "program": "our DFT code", "energy_above_hull_meV_per_atom": 19, "magnetic_order": "none"}, "notes_on_the_results": {"notes": ["Within 1.5 eV of the Fermi level the density of states, per eV and atom and averaged over about 0.1 eV, is highest (0.70) at +0.25 eV. Within 1.5 eV of the Fermi level it is lowest (0.12) at −0.30 eV."]}, "run_times": {"this_property": ["Our DFT code, r²SCAN single point with density of states, 2 runs (5 atoms, 8×8×8 k-mesh, 14×14×14 k-mesh for the density of states): 31 to 33 s each on 4 vCPUs (AMD EPYC).", "Of these, the runs added for the analysis of the shells (methods run: r²SCAN) used 2.1 vCPU-minutes.", "Of these, the runs added for the analysis of the Fermi level (methods run: r²SCAN) used 2.2 vCPU-minutes.", "A calculation may also rest on runs that weren't added for it."]}}